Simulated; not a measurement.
{"material": "amorphous In₈₄Sn₆Ga₅Zn₅ oxide", "family": "amorphous oxide semiconductors", "design": {"base": "In", "second": "Sn", "second_percent": 6, "third": "Zn", "third_percent": 5, "fourth": "Ga", "fourth_percent": 5}, "nominal_atomic_percent": {"Ga": 2.0, "In": 33.53, "O": 60.08, "Sn": 2.4, "Zn": 2.0}, "method": "The learned potential PET-MAD-S 1.6 cooled 6 melts of about 102 atoms (starting temperature 3000 to 3400 K) at 71 to 590 K/ps, with its pressure corrected to DFT's, to 45% of their starting temperature, and then to 300 K in a few ps. r²SCAN+rVV10 then relaxed each glass's atoms and volume at 0 K. Springs kept the hot anions from pairing. So fast a quench leaves more disorder than a real glass has, and the composition may really crystallise or unmix. VASP then calculated the cells in r²SCAN+rVV10 at one k-point, without spin. A cell counts as relaxed if no force is over 0.15 eV/Å. A learned potential proposes how the ions follow a strain or a field, and directions in which it slides are pinned. That can leave one cell's modulus a fifth too high. The moduli are Voigt's averages, an upper bound. Neighbours are counted within 1.32 times the cation's usual distance to its three nearest anions, and their means are over the cations. The mean bond length averages each kind of bond's median. The formation energy is from the elements' crystals and molecules, whose runs had their own cutoff and k-meshes, with no correction. The electrons' responses are plain r²SCAN's. ε∞ is from our DFT code, by perturbation theory on a 3×3×3 mesh, with the cells as VASP had relaxed them. The ions' part of κ is VASP's, with Born charges from a finite field at one k-point. The spectrum is VASP's, of independent electrons on a 3×3×3 mesh, with the empty bands raised by HSE06's shift. Tauc's line is fitted where α is 30,000 to 200,000 per cm, and no gap is given where it ends well below the cells' lowest transitions. The index is at 633 nm, from our DFT code's ε∞, with that spectrum's dispersion.", "check_against_measurements": {"summary": "Against measurements on dense films and bulk glasses of oxides and oxynitrides, this method's mean error, and its root-mean-square error in a change, were: density 1% low and 5% (45 cases); Young's modulus 18% low and 21% (29 cases); index 1% high and 3% (34 cases); dielectric constant κ 3% low and 37% (76 cases); Tauc gap 13% low and 23% (31 cases, and 1 with no value). Over amorphous materials of all sorts, they were 1% high and 2% for 50 bond lengths, and 1% high and 13% for 53 coordination numbers. No formation energy or thermal conductivity was compared. Those cases had ε∞ from VASP's finite field at one k-point, so the index and κ with our DFT code's ε∞ haven't been compared with measurements.", "properties": {"density": {"bar": "met", "least_change_taken_as_resolved": "12%"}, "Young's modulus": {"bar": "missed, with an error in a change of 21% (23% among films), against a bar of 11% and 64% for predicting no change", "least_change_taken_as_resolved": "26%"}, "refractive index": {"bar": "missed, with an error in a change of 4.1% among films, against a bar of 3.5% and 19% for predicting no change", "least_change_taken_as_resolved": "7%"}, "dielectric constant κ": {"bar": "missed, with an error in a change of 37% (45% among films), against a bar of 15% and 90% for predicting no change", "least_change_taken_as_resolved": "57%"}, "mean bond length": {"bar": "missed, with an error in a change of 2.7% among films, against a bar of 2% and 22% for predicting no change", "least_change_taken_as_resolved": "4%"}, "mean coordination number": {"bar": "missed, with an error in a change of 13% (15% among films), against a bar of 10% and 69% for predicting no change", "least_change_taken_as_resolved": "17%"}}}, "density_g_per_cm3": {"mean": 6.774, "standard_error": 0.02, "cells": 6}, "youngs_modulus_gpa": {"mean": 112.996, "standard_error": 2.181, "cells": 6}, "refractive_index": {"mean": 2.203, "standard_error": 0.009, "cells": 4}, "static_dielectric_constant": {"mean": 16.934, "standard_error": 0.214, "cells": 4}, "mean_coordination": {"mean": 5.58, "standard_error": 0.025, "cells": 6}, "mean_bond_length_angstrom": {"mean": 2.139, "standard_error": 0.002, "cells": 6}, "formation_energy_ev_per_atom": {"mean": -1.781, "standard_error": 0.006, "cells": 6}, "reuss_lower_bound_on_youngs_modulus_gpa": 104.259, "neighbours": {"Ga": {"O": {"number": 4.583, "median_distance_angstrom": 1.88}}, "In": {"O": {"number": 5.686, "median_distance_angstrom": 2.163}}, "O": {"Ga": {"number": 0.15, "median_distance_angstrom": 1.88}, "In": {"number": 3.169, "median_distance_angstrom": 2.163}, "Sn": {"number": 0.232, "median_distance_angstrom": 2.054}, "Zn": {"number": 0.153, "median_distance_angstrom": 2.022}}, "Sn": {"O": {"number": 5.667, "median_distance_angstrom": 2.054}}, "Zn": {"O": {"number": 4.667, "median_distance_angstrom": 2.022}}}, "notes_on_the_results": {"remarks": ["1 of the 6 melts showed Bragg peaks at first, and ended amorphous only when cooled again, faster.", "HSE06's highest filled and lowest empty levels at Γ, which may be a defect's, lie 1.89, 1.87, 2.07, 2.18 eV apart in the cells. It puts the six levels on each side of the gap 1.07 eV further apart, on average, than r²SCAN does.", "No Tauc gap is given, since the fitted line ends below the cells' lowest transitions.", "The cells' own indices are 2.185, 2.226, 2.206, 2.195, and those cells' mean density is 6.753 g/cm³.", "These cells' mean spectrum absorbs at the index's wavelength (α is about 1,000 cm⁻¹), so that figure is the real part."]}, "run_times": ["melt and quench on the learned potential PET-MAD-S 1.6, 6 runs (100 to 103 atoms): 2,657 to 8,429 s each on 16 vCPUs (AMD EPYC, Intel Xeon).", "r²SCAN response to a field in our DFT code, 4 runs (100 to 103 atoms): 27 to 35 s each on one H100."]}